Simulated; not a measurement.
{"formula": "CaAu4Zn9", "space_group": "I4/mcm", "property": "electric field gradients and quadrupole couplings", "method": {"name": "r²SCAN", "program": "dft", "known_error": "These runs use's own PAW data, which differ from the ground state's."}, "notes": ["The gradients are for atoms at rest. Vzz is the tensor's principal value of largest size. A coupling is the size of eQVzz/h, for the isotope's tabulated quadrupole moment Q (Stone, IAEA, INDC(NDS)-0833, 2021). A site's number counts its element's sites in the structure's order.", "Spin–orbit coupling is left out, which can move the gradients at and beside Au. In our tests it moved some heavy elements' by next to nothing, and Bi's in Bi₂Se₃ by over half."], "caution": "Some of these results are doubtful; see the notes after them.", "values": {"sites": {"Ca": {"Vzz_1e21_V_per_m2": 0.32, "asymmetry": 0.0, "isotope": "43Ca", "quadrupole_coupling_size_MHz": 0.317, "highest_NQR_line_MHz": 0.068}, "Au": {"Vzz_1e21_V_per_m2": -11.3, "asymmetry": 0.01, "Vzz_axis": "at 39° to its shortest bond (to Zn)", "isotope": "197Au", "quadrupole_coupling_size_MHz": 150, "highest_NQR_line_MHz": 74.8}, "Zn1": {"Vzz_1e21_V_per_m2": -1.84, "asymmetry": 0.93, "isotope": "67Zn", "quadrupole_coupling_size_MHz": 5.43, "highest_NQR_line_MHz": 1.45}, "Zn2": {"Vzz_1e21_V_per_m2": -2.64, "asymmetry": 0.07, "isotope": "67Zn", "quadrupole_coupling_size_MHz": 7.78, "highest_NQR_line_MHz": 2.33}, "Zn3": {"Vzz_1e21_V_per_m2": -1.66, "asymmetry": 0.95, "isotope": "67Zn", "quadrupole_coupling_size_MHz": 4.89, "highest_NQR_line_MHz": 1.3}}}, "structure": {"cell": {"a": 8.627, "c": 12.642}, "sites": [["Ca", "4a", 0, 0, 0.25], ["Au", "16l", 0.1779, 0.6779, 0.1234], ["Zn", "4d", 0, 0.5, 0], ["Zn", "16k", 0.0653, 0.1986, 0], ["Zn", "16l", 0.1193, 0.6193, 0.3198]], "relaxed_in": "r²SCAN", "starting_structure": "a guess, made by putting other elements into another crystal's structure, and relaxing or resizing it with learned potentials"}, "ground_state": {"method": "r²SCAN", "program": "dft", "energy_above_hull_meV_per_atom": 0, "magnetic_order": "none"}, "notes_on_the_results": {"notes": ["Among the atoms of Au, Vzz lies along 4 different directions.", "By Löwdin's projections in the DFT code, Au's d orbitals hold 9.77 electrons, and dxy + dx²−y² − (dxz + dyz)/2 − dz² is +0.02, with z along the axis of Vzz. These counts move charge from anions to cations, so they compare only between sites with like neighbours, and to about 0.03 electron. A positive imbalance makes Vzz more positive, but uneven p orbitals, which aren't counted, often outweigh it.", "The gradient at Au is less sure than the known error says. Those of linear gold(I) were 11 to 38% too small, and those of square-planar gold(III) up to 1.9 mm/s off, most of all where the measured one is near zero.", "At Ca, Zn1, Zn2 and Zn3, a coarser mesh of k-points may change the gradient by up to a quarter, or by 0.04 × 10²¹ V/m² where it is small.", "Where the asymmetry is near 1, Vzz's sign and axis say little."]}, "run_times": {"this_property": ["r²SCAN single point with electric field gradients (28 atoms, 6×6×6 k-mesh): 1.7 min on 4 vCPUs (Intel Xeon).", "r²SCAN single point with electric field gradients on a coarser k-mesh as a check (28 atoms, 5×5×5 k-mesh): 20 s on 4 vCPUs (Intel Xeon).", "r²SCAN single point (28 atoms, 200 k-points): 66 s on 16 vCPUs (Intel Xeon).", "Together these used 26 vCPU-minutes."]}}